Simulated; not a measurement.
{"formula": "AgAu5Al2", "space_group": "Immm", "property": "plasma frequency and Fermi velocity", "method": {"name": "r²SCAN", "program": "The DFT code and BoltzTraP2 26.3.1", "known_error": "In our tests on 28 metals, its plasma frequencies missed the measured ones by 13% in the median and were mostly too high, most of all in the magnets Fe and FeSn, at 1.7 and 2.6 times the measured."}, "notes": ["BoltzTraP2 interpolated the bands from 1642 irreducible k-points. The sums over the Fermi surface are at 300 K, without spin–orbit coupling. The plasma frequency is Drude's, unscreened. All electrons are taken to have one mean free path λ, which isn't calculated. Correlations that make electrons heavier are left out."], "values": {"plasma_frequency_eV": 6.99, "rms_fermi_velocity_1e5_m_per_s": 10.9, "resistivity_times_mean_free_path_1e-16_ohm_m2": 11.5, "lowest_plasma_frequency_eV": 6.49, "highest_plasma_frequency_eV": 7.39, "resistivity_times_mean_free_path_along_best_axis_1e-16_ohm_m2": 10.5, "resistivity_times_mean_free_path_along_worst_axis_1e-16_ohm_m2": 12.2}, "structure": {"cell": {"a": 3.088, "b": 8.247, "c": 10.796}, "sites": [["Ag", "2a", 0, 0, 0], ["Au", "2d", 0.5, 0, 0.5], ["Au", "8l", 0, 0.2401, 0.3667], ["Al", "4j", 0.5, 0, 0.2567]], "relaxed_in": "r²SCAN", "starting_structure": "a calculated one from the Alexandria database"}, "ground_state": {"method": "r²SCAN", "program": "dft", "energy_above_hull_meV_per_atom": 96, "magnetic_order": "none"}, "notes_on_the_results": {"notes": ["The plasma frequency is 7.39 eV along c, 7.07 along b and 6.49 along a, with a root mean square of 6.99. On their own k-mesh, these sums have 0.27 states per eV and atom at the Fermi level.", "The resistivity times λ is 10.5 × 10⁻¹⁶ Ω m² along c, 12.0 along b and 12.2 along a, with a harmonic mean of 11.5."]}, "run_times": {"this_property": ["r²SCAN single point with band energies (8 atoms, 375 k-points, bands at 102 k-points): 21 s on 4 vCPUs (Intel Xeon).", "r²SCAN single point with band energies, 7 runs (8 atoms, 375 k-points): from 8 s (bands at 320 k-points) to 18 s (bands at 821 k-points) on 16 vCPUs, summing to 93 s.", "BoltzTraP2, band interpolation and Boltzmann transport, 4 runs (8 atoms): from 7 s (5 bands, 612 irreducible k-points) to 21 s (5 bands, 1,642 irreducible k-points) on 4 vCPUs (AMD EPYC), summing to 45 s.", "Together these used 29 vCPU-minutes."]}}